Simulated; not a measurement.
{"formula": "Zn4Si2O7(OH)2·H2O", "space_group": "Imm2", "property": "the elastic constants, and the bulk, shear and Young's moduli", "method": {"name": "small strains, starting from the crystal as relaxed in AM05", "program": "VASP 6.6.1", "run_in": "AM05", "as_run": ["VASP strained the relaxed crystal, in AM05."], "in_general": "The cell is strained slightly along each independent direction, its atoms are relaxed, and the elastic constants are read from the stresses, in the ground state's own method and magnetic order. The moduli are Hill's means for a dense polycrystal at 0 K. They say how a perfect crystal gives at first, and nothing of when it yields or breaks. Our DFT code, VASP or ABINIT gives the forces and stresses, and our own scripts fit the constants to them. Outside our DFT code they also relax the atoms, and they correct VASP's stress for its cutoff."}, "notes": ["VASP strained the relaxed crystal, in AM05."], "caution": "Some of these results are doubtful; see the notes after them.", "structure": {"cell": {"a": 8.462, "b": 10.754, "c": 5.096}, "sites": [["Zn", "8e", 0.2026, 0.1622, 0], ["H", "4c", 0.3769, 0, 0.1735], ["H", "4c", 0.4107, 0, 0.65], ["Si", "4d", 0, 0.1469, 0.5071], ["O", "2a", 0, 0, 0.5933], ["O", "2b", 0, 0.5, 0.0267], ["O", "4c", 0.3035, 0, 0.0247], ["O", "4d", 0, 0.1659, 0.1897], ["O", "8e", 0.1603, 0.2067, 0.635]], "relaxed_in": "AM05", "starting_structure": "a measured one from the Crystallography Open Database"}, "values": {"bulk_modulus_in_GPa": null, "shear_modulus_in_GPa": null, "Young's_modulus_in_GPa": null}, "notes_on_the_results": {"notes": ["Stiffness: a strain of about 1% moves atoms by up to 0.40 Å, too far for the stresses to be taken as linear in it, so there are no reliable elastic constants. The crystal is very soft along that motion, or unstable. Atoms of the site H1 move furthest, one of them roughly along [10−2], under the strain ε₂ = −1%, ε₅ = +1.5% (x along a and y in the plane of a and b).", "A linear fit to the stresses all the same gives, in GPa, C₁₁ = 110, C₁₂ = 75.7, C₁₃ = 49.7, C₂₂ = 143, C₂₃ = 50.0, C₃₃ = 112, C₄₄ = 17.9, C₅₅ = 0.7, C₆₆ = 24.3 (atoms relaxed under strains of about 1%, x along a and y in the plane of a and b). Hill's mean of those gives a bulk modulus of 78.3 GPa and a shear modulus of 12.2 GPa. These numbers may be far off, and don't count as results."]}, "run_times": {"this_calculation": ["The learned potential PET-OMat, finite-difference Hessian to precondition DFT's relaxation, 6 runs (20 atoms): 11 to 17 s each on 4 vCPUs (Intel Xeon), summing to 84 s.", "VASP, AM05 relaxation in a fixed cell for the elastic constants, 6 runs (20 atoms, 96 k-points): from 4.1 min (4 steps) to 17 min (21 steps) on 32 vCPUs (AMD EPYC), summing to 51 min.", "Together these used 27 vCPU-hours."]}}